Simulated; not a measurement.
{"formula": "Na2P2S6", "space_group": "P2_1/m", "property": "dielectric response", "method": {"name": "r²SCAN perturbation theory, at 0 K", "program": "dft", "known_error": "In our tests against measurements, in r²SCAN, electronic permittivities of main-group and closed-shell compounds were typically 4% too high (65 crystals), and static ones under 20 were 4% off (85, mostly measured at room temperature)."}, "notes": ["The indices and the reflectance, at normal incidence, hold well below the gap and above the vibrations, and the polarisability is by Clausius and Mossotti's relation. A single permittivity is a mean over directions, and the single index and the reflectance follow from the mean electronic permittivity. The principal indices are listed lowest first, and the birefringence is their spread.", "Tensors have x along a and y in the plane of a and b, and a Born tensor is that of the atom at its site's listed position, with a row for each direction of the field. An element's sites are numbered in the structure's order.", "The listed frequencies are harmonic, at Γ and transverse, with each degenerate set given once. Stability away from Γ wasn't calculated.", "The remaining notes are on the crystal's structure and ground state.", "The gap in r²SCAN is typically 20 to 30% too narrow, by our tests."], "structure": {"cell": {"a": 6.742, "b": 7.89, "c": 9.062, "beta": 91.44}, "sites": [["Na", "4f", 0.1949, 0.0155, 0.3011], ["P", "2e", 0.7155, 0.25, 0.3754], ["P", "2e", 0.8344, 0.25, 0.0688], ["S", "2e", 0.1277, 0.25, 0.0571], ["S", "2e", 0.4578, 0.25, 0.4754], ["S", "2e", 0.6695, 0.25, 0.8871], ["S", "2e", 0.9554, 0.25, 0.5095], ["S", "4f", 0.2639, 0.5529, 0.7836]], "relaxed_in": "r²SCAN", "starting_structure": "a calculated one from the Materials Project"}, "values": {"static_permittivity": 6.5, "electronic_permittivity": 3.95, "ionic_permittivity": 2.55, "refractive_index": 1.99, "principal_refractive_indices": [1.843, 1.989, 2.12], "birefringence": 0.277, "reflectance_below_the_gap": 0.109, "electronic_polarisability_Å3_per_formula_unit": 28.5, "static_permittivity_tensor": [[7.64, 0, -0.17], [0, 4.92, 0], [-0.17, 0, 6.93]], "electronic_permittivity_tensor": [[4.09, 0, -0.24], [0, 3.4, 0], [-0.24, 0, 4.36]], "born_charges_e": [{"site": "Na", "mean": 1.16, "tensor": [[1.14, -0.08, 0.19], [-0.09, 1.15, -0.06], [-0.07, -0.08, 1.2]]}, {"site": "P1", "mean": 2.5, "tensor": [[3.17, 0, -0.38], [0, 0.69, 0], [-0.18, 0, 3.65]]}, {"site": "P2", "mean": 2.46, "tensor": [[2.91, 0, -0.12], [0, 0.97, 0], [-0.54, 0, 3.51]]}, {"site": "S1", "mean": -1.27, "tensor": [[-2.04, 0, -0.06], [0, -0.78, 0], [0.5, 0, -0.98]]}, {"site": "S2", "mean": -1.42, "tensor": [[-2.19, 0, 0.52], [0, -0.68, 0], [0.79, 0, -1.39]]}, {"site": "S3", "mean": -1.25, "tensor": [[-1.0, 0, -0.53], [0, -0.66, 0], [-0.52, 0, -2.09]]}, {"site": "S4", "mean": -1.4, "tensor": [[-1.78, 0, -0.52], [0, -0.72, 0], [-0.71, 0, -1.7]]}, {"site": "S5", "mean": -0.98, "tensor": [[-0.67, 0.25, 0.35], [0.13, -0.55, -0.17], [0.4, -0.16, -1.7]]}], "infrared_active_frequencies_cm-1": [41, 55, 64, 84, 104, 108, 117, 134, 138, 149, 172, 184, 186, 216, 220, 242, 254, 260, 309, 345, 380, 417, 526, 533, 605, 630, 672], "permittivity_that_each_adds": [0.04, 0.0, 0.07, 0.17, 0.01, 0.75, 0.11, 0.04, 0.33, 0.18, 0.05, 0.02, 0.0, 0.01, 0.07, 0.09, 0.0, 0.01, 0.0, 0.01, 0.12, 0.0, 0.26, 0.02, 0.06, 0.06, 0.06], "other_optical_frequencies_cm-1": [38, 45, 63, 63, 73, 82, 91, 93, 105, 111, 137, 144, 155, 174, 180, 189, 213, 221, 241, 259, 259, 306, 344, 386, 417, 525, 546, 597, 642, 657], "highest_polar_longitudinal_frequency_cm-1": 693}, "ground_state": {"method": "r²SCAN", "program": "dft", "energy_above_hull_meV_per_atom": 0, "magnetic_order": "none"}, "notes_on_the_results": {"notes": ["Of the 2.55 that the ions add to the mean permittivity, 0.75 comes from the vibration at 108 cm⁻¹ (kinetic energy 56% Na and 43% S), 0.33 from that at 138 cm⁻¹ (78% Na and 15% S) and 0.26 from that at 526 cm⁻¹ (54% S and 46% P). The lowest vibration that adds 0.1 or more is at 84 cm⁻¹ (75% S and 20% Na), and adds 0.17. The polar vibrations' mean frequency, weighted by what each adds and taken over inverse squares, is 128 cm⁻¹. That leaves out those under 64 cm⁻¹, which together add only 0.04.", "The lowest optical vibration's kinetic energy is 60% S, 20% Na and 19% P, and the highest one's 63% P and 37% S.", "The structure's symmetry forbids piezoelectricity."]}, "run_times": {"this_property": ["r²SCAN DFPT Γ-point phonons, permittivity and Born charges with their ground state (20 atoms, 36 k-points, further k-points of its own for the field's response): 55 s on 16 vCPUs (AMD EPYC)."]}}